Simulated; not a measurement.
{"formula": "RbVF4", "space_group": "C2/c", "property": "Bader charges", "method": {"name": "r²SCAN+U (U = 1 eV on V), with Bader's analysis of the density", "program": "our DFT code", "known_error": "In our tests on over 100 crystals, our DFT code's and VASP's mean charges of an element differed by 0.01 e in the median, and by about 0.3 e at most, in perchlorates, where our DFT code's match a calculation with all the electrons."}, "notes": ["A Bader charge is not an oxidation state: in a salt it's usually smaller, and in an alloy it also counts how the atoms share the space.", "Our own script averages the atoms' charges, and gives any maximum of the density on a bond between two like atoms of a non-metal or metalloid to those atoms.", "The remaining notes are on the crystal's structure and ground state.", "In our tests on five chlorides and bromides, the gap in r²SCAN with a U was up to 1.5 eV too narrow. We have tested no fluoride, whose gap may be several eV too narrow.", "r²SCAN+U can choose the wrong magnetic order, or give one to a crystal that really has none."], "caution": "The crystal's structure or ground state is in some doubt; see the notes after the results.", "structure": {"cell": {"a": 13.778, "b": 5.371, "c": 5.307, "beta": 111.15}, "sites": [["Rb", "4e", 0, 0.2402, 0.25], ["V", "4c", 0.25, 0.25, 0], ["F", "8f", 0.1043, 0.2937, 0.8442], ["F", "8f", 0.2305, 0.0713, 0.2942]], "relaxed_in": "r²SCAN+U (U = 1 eV on V)", "starting_structure": "a calculated one from the Open Quantum Materials Database"}, "values": {"mean_charges_e": {"Rb": 0.92, "V": 2.13, "F": -0.76}, "mean_basin_volumes_Å3": {"Rb": 25.5, "V": 7.8, "F": 14.6}}, "ground_state": {"method": "r²SCAN+U", "program": "our DFT code", "energy_above_hull_meV_per_atom": 6, "magnetic_order": "ferromagnetic", "kind_of_order_is_decided_in_this_method": false}, "notes_on_the_results": {"notes": ["The remaining notes are on the crystal's structure and ground state.", "The crystal lies 6 meV per atom above another structure of this formula, one built by analogy with a form of RbMnF₄, in space group Pbcm.", "The magnetic order is undecided, since the lowest states are too close to rank with confidence."]}, "run_times": {"this_property": ["Our DFT code, r²SCAN+U single point with Bader charges (12 atoms, 200 k-points, spin-polarised): 12 s on 16 vCPUs (AMD EPYC)."]}}